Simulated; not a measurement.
{"formula": "C6H12N2O4Pd", "space_group": "P-1", "property": "electric field gradients and quadrupole couplings", "method": {"name": "r²SCAN+rVV10", "program": "dft", "known_error": "In our tests on 74 crystals, 83 quadrupole couplings of various elements lay typically 10% from the measured ones, and within 25% four times in five, though small ones can be far off."}, "notes": ["The gradients are for atoms at rest. Vzz is the tensor's principal value of largest size. A coupling is the size of eQVzz/h, for the isotope's tabulated quadrupole moment Q (Stone, IAEA, INDC(NDS)-0833, 2021). A site's number counts its element's sites in the structure's order.", "Our tests had no ²H, and no ¹⁴N in a molecule. Where water or a CH₃, NH₃ or NH₄ group turns, a measured coupling is an average, and can be far smaller.", "The remaining notes are on the crystal's structure and ground state.", "In a crystal of molecules, the gap in r²SCAN+rVV10 was typically 35 to 45% narrower than by G₀W₀ in our tests."], "caution": "Some of these results are doubtful; see the notes after them.", "structure": {"cell": {"a": 4.354, "b": 8.854, "c": 11.336, "alpha": 107.71, "beta": 90.71, "gamma": 95.78}, "sites": [["N", "2i", 0.0521, 0.3498, 0.3468], ["N", "2i", 0.0589, 0.3588, 0.0851], ["H", "2i", 0.0827, 0.6365, 0.9865], ["H", "2i", 0.0916, 0.6481, 0.5816], ["H", "2i", 0.1322, 0.876, 0.9527], ["H", "2i", 0.1364, 0.886, 0.7365], ["H", "2i", 0.11, 0.1794, 0.6682], ["H", "2i", 0.2133, 0.1361, 0.3501], ["H", "2i", 0.2205, 0.1486, 0.9766], ["H", "2i", 0.2599, 0.4122, 0.3844], ["H", "2i", 0.2669, 0.4224, 0.0813], ["H", "2i", 0.3308, 0.0358, 0.1385], ["H", "2i", 0.4485, 0.077, 0.6432], ["H", "2i", 0.4906, 0.2377, 0.1899], ["Pd", "2i", 0.1416, 0.529, 0.7558], ["C", "2i", 0.0929, 0.181, 0.2847], ["C", "2i", 0.0985, 0.1892, 0.0625], ["C", "2i", 0.2722, 0.1585, 0.1681], ["C", "2i", 0.3633, 0.1934, 0.6731], ["C", "2i", 0.4714, 0.283, 0.8063], ["C", "2i", 0.4711, 0.2877, 0.5864], ["O", "2i", 0.3512, 0.7665, 0.4961], ["O", "2i", 0.3453, 0.7716, 0.1376], ["O", "2i", 0.3649, 0.4177, 0.8578], ["O", "2i", 0.3693, 0.4246, 0.6027]], "relaxed_in": "r²SCAN+rVV10", "starting_structure": "a measured one from the Crystallography Open Database"}, "values": {"sites": {"N1": {"Vzz_1e21_V_per_m2": 3.03, "asymmetry": 0.96, "Vzz_axis": "towards a neighbouring C", "isotope": "14N", "quadrupole_coupling_size_MHz": 1.5, "highest_NQR_line_MHz": 1.48}, "N2": {"Vzz_1e21_V_per_m2": -3.14, "asymmetry": 0.89, "Vzz_axis": "at 63° to the line to its nearest atom, an H", "isotope": "14N", "quadrupole_coupling_size_MHz": 1.55, "highest_NQR_line_MHz": 1.51}, "H1": {"Vzz_1e21_V_per_m2": 3.04, "asymmetry": 0.06, "isotope": "2H", "quadrupole_coupling_size_MHz": 0.21, "highest_NQR_line_MHz": 0.161}, "H2": {"Vzz_1e21_V_per_m2": 2.92, "asymmetry": 0.06, "isotope": "2H", "quadrupole_coupling_size_MHz": 0.202, "highest_NQR_line_MHz": 0.154}, "H3": {"Vzz_1e21_V_per_m2": 2.73, "asymmetry": 0.06, "isotope": "2H", "quadrupole_coupling_size_MHz": 0.189, "highest_NQR_line_MHz": 0.144}, "H4": {"Vzz_1e21_V_per_m2": 2.71, "asymmetry": 0.06, "isotope": "2H", "quadrupole_coupling_size_MHz": 0.187, "highest_NQR_line_MHz": 0.143}, "H5": {"Vzz_1e21_V_per_m2": 2.69, "asymmetry": 0.02, "isotope": "2H", "quadrupole_coupling_size_MHz": 0.186, "highest_NQR_line_MHz": 0.14}, "H6": {"Vzz_1e21_V_per_m2": 2.67, "asymmetry": 0.06, "isotope": "2H", "quadrupole_coupling_size_MHz": 0.184, "highest_NQR_line_MHz": 0.141}, "H7": {"Vzz_1e21_V_per_m2": 2.65, "asymmetry": 0.07, "isotope": "2H", "quadrupole_coupling_size_MHz": 0.183, "highest_NQR_line_MHz": 0.14}, "H8": {"Vzz_1e21_V_per_m2": 3.05, "asymmetry": 0.09, "isotope": "2H", "quadrupole_coupling_size_MHz": 0.211, "highest_NQR_line_MHz": 0.163}, "H9": {"Vzz_1e21_V_per_m2": 3.03, "asymmetry": 0.09, "isotope": "2H", "quadrupole_coupling_size_MHz": 0.209, "highest_NQR_line_MHz": 0.162}, "H10": {"Vzz_1e21_V_per_m2": 2.64, "asymmetry": 0.03, "isotope": "2H", "quadrupole_coupling_size_MHz": 0.182, "highest_NQR_line_MHz": 0.138}, "H11": {"Vzz_1e21_V_per_m2": 2.76, "asymmetry": 0.02, "isotope": "2H", "quadrupole_coupling_size_MHz": 0.191, "highest_NQR_line_MHz": 0.144}, "H12": {"Vzz_1e21_V_per_m2": 2.59, "asymmetry": 0.03, "isotope": "2H", "quadrupole_coupling_size_MHz": 0.179, "highest_NQR_line_MHz": 0.136}, "Pd": {"Vzz_1e21_V_per_m2": null}, "C1": {"Vzz_1e21_V_per_m2": 2.87, "asymmetry": 0.26}, "C2": {"Vzz_1e21_V_per_m2": 2.82, "asymmetry": 0.19}, "C3": {"Vzz_1e21_V_per_m2": -0.77, "asymmetry": 0.8}, "C4": {"Vzz_1e21_V_per_m2": -1.06, "asymmetry": 0.25}, "C5": {"Vzz_1e21_V_per_m2": 3.65, "asymmetry": 0.48}, "C6": {"Vzz_1e21_V_per_m2": 3.61, "asymmetry": 0.48}, "O1": {"Vzz_1e21_V_per_m2": -13.9, "asymmetry": 0.25, "isotope": "17O", "quadrupole_coupling_size_MHz": 8.6, "highest_NQR_line_MHz": 2.55}, "O2": {"Vzz_1e21_V_per_m2": -13.9, "asymmetry": 0.25, "isotope": "17O", "quadrupole_coupling_size_MHz": 8.59, "highest_NQR_line_MHz": 2.54}, "O3": {"Vzz_1e21_V_per_m2": 10.9, "asymmetry": 0.48, "isotope": "17O", "quadrupole_coupling_size_MHz": 6.73, "highest_NQR_line_MHz": 1.94}, "O4": {"Vzz_1e21_V_per_m2": 11.0, "asymmetry": 0.44, "isotope": "17O", "quadrupole_coupling_size_MHz": 6.78, "highest_NQR_line_MHz": 1.96}}}, "ground_state": {"method": "r²SCAN+rVV10", "program": "dft", "energy_above_hull_meV_per_atom": 128, "magnetic_order": "none"}, "notes_on_the_results": {"notes": ["In 10²¹ V/m², Vzz comes out as −8.1 (asymmetry 0.05) at Pd. That isn't given as a value, since it's what is left of large parts that cancel, on which our codes have disagreed.", "By Löwdin's projections, N1's p orbital along the axis of Vzz holds 1.24 electrons, and the two across it 1.45 each on average; N2's p orbital along the axis of Vzz holds 1.53 electrons, and the two across it 1.31 each on average. These counts move charge from anions to cations, so they compare only between sites with like neighbours, and to about 0.03 electron. In our tests such counts followed large changes of a gradient, but not always those of about 10%.", "Where the asymmetry is near 1, Vzz's sign and axis say little."]}, "run_times": {"this_property": ["r²SCAN+rVV10 single point with electric field gradients (50 atoms, 108 k-points): 22 s on 16 vCPUs (AMD EPYC).", "r²SCAN+rVV10 single point (50 atoms, 108 k-points): 35 s on 16 vCPUs (AMD EPYC).", "Together these used 15 vCPU-minutes."]}}